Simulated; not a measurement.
{"formula": "TaCu3Zn2", "space_group": "P4/mmm", "property": "Bader charges", "method": {"name": "r²SCAN, with Bader's analysis of the density", "program": "our DFT code", "known_error": "In our tests on over 100 crystals, our DFT code's and VASP's mean charges of an element differed by 0.01 e in the median, and by about 0.3 e at most, in perchlorates, where our DFT code's match a calculation with all the electrons."}, "notes": ["Sites are numbered by element in the order of the structure's list, and are given only where an element's atoms differ by 0.05 e or more.", "A Bader charge is not an oxidation state: in a salt it's usually smaller, and in an alloy it also counts how the atoms share the space.", "Our own script averages the atoms' charges, and gives any maximum of the density on a bond between two like atoms of a non-metal or metalloid to those atoms.", "Electrons between the atoms, as in an electride, count as an atom's unless the density has a maximum there.", "The values leave out spin–orbit coupling."], "structure": {"cell": {"a": 2.821, "c": 9.969}, "sites": [["Ta", "1a", 0, 0, 0], ["Cu", "1d", 0.5, 0.5, 0.5], ["Cu", "2h", 0.5, 0.5, 0.187], ["Zn", "2g", 0, 0, 0.3419]], "relaxed_in": "r²SCAN", "starting_structure": "a calculated one from the Alexandria database"}, "values": {"mean_charges_e": {"Ta": 0.79, "Cu": -0.37, "Zn": 0.15}, "charges_of_unlike_sites_e": {"Cu1": -0.17, "Cu2": -0.46}, "mean_basin_volumes_Å3": {"Ta": 15.2, "Cu": 13.2, "Zn": 12.3}}, "ground_state": {"method": "r²SCAN", "program": "our DFT code", "energy_above_hull_meV_per_atom": 53, "magnetic_order": "none"}, "run_times": {"this_property": ["Our DFT code, r²SCAN single point with Bader charges (6 atoms, 1,176 k-points): 21 s on 4 vCPUs (AMD EPYC)."]}}